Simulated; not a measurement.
{"formula": "BaZrSe3", "space_group": "P6_3/mmc", "property": "plasma frequency and Fermi velocity", "method": {"name": "r²SCAN+rVV10", "program": "The DFT code and BoltzTraP2 26.3.1", "known_error": "In our tests on 28 metals, its plasma frequencies missed the measured ones by 13% in the median and were mostly too high, most of all in the magnets Fe and FeSn, at 1.7 and 2.6 times the measured."}, "notes": ["BoltzTraP2 interpolated the bands from 16380 irreducible k-points. The sums over the Fermi surface are at 300 K, without spin–orbit coupling. The plasma frequency is Drude's, unscreened. All electrons are taken to have one mean free path λ, which isn't calculated. Correlations that make electrons heavier are left out.", "The remaining notes are on the crystal's structure and ground state.", "A real form can lie above another if it is made at high pressure or temperature. DFT can also misrank two forms, as r²SCAN puts rutile above anatase, and hcp Co above bcc."], "caution": "Some of these results are doubtful; see the notes after them.", "values": {"plasma_frequency_eV": 0.4, "rms_fermi_velocity_1e5_m_per_s": 2.17, "resistivity_times_mean_free_path_1e-16_ohm_m2": 741, "lowest_plasma_frequency_eV": 0.35, "highest_plasma_frequency_eV": 0.42, "resistivity_times_mean_free_path_along_best_axis_1e-16_ohm_m2": 642, "resistivity_times_mean_free_path_along_worst_axis_1e-16_ohm_m2": null}, "structure": {"cell": {"a": 7.162, "c": 6.387}, "sites": [["Ba", "2c", "1/3", "2/3", 0.25], ["Zr", "2a", 0, 0, 0], ["Se", "6h", 0.8268, 0.6536, 0.25]], "relaxed_in": "r²SCAN+rVV10", "starting_structure": "a calculated one from the Materials Project"}, "ground_state": {"method": "r²SCAN+rVV10", "program": "dft", "energy_above_hull_meV_per_atom": 76, "magnetic_order": "none"}, "notes_on_the_results": {"notes": ["The plasma frequency is 0.42 eV in the ab plane and 0.35 along c, with a root mean square of 0.40.", "The resistivity times λ is 642 × 10⁻¹⁶ Ω m² in the ab plane and 1100 along c, with a harmonic mean of 741. A product of over 999 isn't given as a value, since it is only rough, and the k-mesh's noise can make it far too low.", "In this method it has few carriers, whose number rests on a slight overlap of the bands, so these figures are only rough.", "The remaining notes are on the crystal's structure and ground state.", "The crystal lies 76 meV per atom above another structure of this formula, one from the Materials Project in space group Pnma.", "The ground state's bands, in r²SCAN+rVV10, touch or overlap only slightly, and that functional can close a real gap."]}, "run_times": {"this_property": ["r²SCAN+rVV10 single point with band energies, 28 runs (10 atoms, 6×6×6 k-mesh): from 9 s (bands at 40 k-points) to 5.3 min (bands at 1,820 k-points) on 16 vCPUs (AMD EPYC), summing to 54 min.", "BoltzTraP2, band interpolation and Boltzmann transport, 6 runs (10 atoms): from 3 s (5 bands, 40 irreducible k-points) to 95 s (6 bands, 2,926 irreducible k-points) on 4 vCPUs (AMD EPYC), summing to 2.1 min.", "BoltzTraP2, band interpolation and Boltzmann transport, 2 runs (10 atoms, 6 bands): 7.1 min (7,830 irreducible k-points) and 27 min (16,380 irreducible k-points) on 32 vCPUs (AMD EPYC).", "Together these used 32 vCPU-hours."]}}